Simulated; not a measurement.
{"formula": "Ba3OSe2", "space_group": "C2/c", "property": "orbital make-up of the electronic states", "method": {"name": "r²SCAN+rVV10, with Löwdin's projections of the states", "program": "our DFT code", "known_error": "In our tests on 61 crystals, our DFT code and VASP agreed within 0.05 eV on a centre and 1 point on a share nine times in ten, but another choice of orbitals often changes a share by 10 to 60% of itself, and typically moves a centre by 0.1 eV, or by 0.3 for an early metal's d and 0.7 for a metal's p."}, "notes": ["Our DFT code projects the states on free atoms' orbitals, made orthogonal by Löwdin's method, and our own script averages over energy, so counts and shares are approximate.", "A shell's centre is the mean energy of the middle 80% of its filled states, over all its element's atoms, and its marks are the means around their 10% and 90% points. Its count includes its share of the bonds, so a formally empty shell has one too.", "What a shell has below the lowest energy that is counted, as in the 2s bands of N, O and F, is left out, so its count can be short.", "Energies are from the valence-band top, and states are counted down to −12 eV, or −17 for Ba 5p. A shell may have gaps between its marks, so its centre is a mean and needn't be a level. Weight in a distant band can pull a mark far out, and the centre too.", "The shares of the highest filled and the lowest empty state are means over any states that are degenerate with them. Those within 0.3 eV can differ, since a flatter band nearby can outweigh that state.", "The rest of the states lies in shells that aren't named, such as most elements' outer s, or in no orbital, as between the atoms. Most metals' empty p shells aren't projected on, so their neighbours' counts and shares take in part of that weight.", "The empty d shell of Ba is projected on for the shares, and not for the counts.", "The d shell of Ba is wide enough to take in part of the neighbours' states, so its weight in the filled states can be too high.", "These states are calculated without spin–orbit coupling, which would split Ba 5p and Se 4p.", "The remaining notes are on the crystal's structure and ground state.", "The gap in r²SCAN+rVV10 is typically 20 to 30% too narrow, by our tests."], "values": {"filled_shells": {"Ba 5p": {"electrons_per_atom": 5.9, "centre_eV": -11.6, "lower_mark_eV": -12.2, "upper_mark_eV": -10.6}, "O 2p": {"electrons_per_atom": 5.4, "centre_eV": -1.21, "lower_mark_eV": -2.2, "upper_mark_eV": -0.4}, "Se 4p": {"electrons_per_atom": 5.4, "centre_eV": -0.72, "lower_mark_eV": -1.4, "upper_mark_eV": -0.2}}, "shares_within_0.3_eV_of_the_valence_band_top_percent": {"Se 4p": 74, "O 2p": 14, "Ba 5d": 7, "the rest": 5}, "shares_within_0.3_eV_of_the_conduction_band_bottom_percent": {"Ba 5d": 89, "O 2p": 3, "Se 4p": 2, "the rest": 6}, "shares_of_the_highest_filled_state_percent": {"Se 4p": 79, "O 2p": 13, "Ba 5d": 4, "the rest": 4}, "shares_of_the_lowest_empty_state_percent": {"Ba 5d": 92, "O 2p": 3, "Se 4p": 1, "the rest": 4}}, "structure": {"cell": {"a": 7.007, "b": 14.212, "c": 15.691, "beta": 94.71}, "sites": [["Ba", "4e", 0, 0.0137, 0.25], ["Ba", "4e", 0, 0.4003, 0.25], ["Ba", "8f", 0.185, 0.3245, 0.8684], ["Ba", "8f", 0.2363, 0.0975, 0.5318], ["O", "8f", 0.2224, 0.4958, 0.8416], ["Se", "8f", 0.2203, 0.2069, 0.3427], ["Se", "8f", 0.241, 0.1019, 0.9273]], "relaxed_in": "r²SCAN+rVV10", "starting_structure": "a calculated one from the Alexandria database"}, "ground_state": {"method": "r²SCAN+rVV10", "program": "our DFT code", "energy_above_hull_meV_per_atom": 71, "magnetic_order": "none"}, "notes_on_the_results": {"notes": ["The highest energy at which Ba 5p holds most of the states is −10.63 eV, with no empty range between that and the next filled states."]}, "run_times": {"this_property": ["Our DFT code, r²SCAN+rVV10 single point with density of states, 2 runs (24 atoms, 48 k-points, 324-point k-mesh for the density of states): 1.8 to 1.9 min each on 16 vCPUs.", "Of these, the runs added for the analysis of the shells (methods run: r²SCAN+rVV10) used 28 vCPU-minutes.", "Of these, the runs added for the analysis of the band edges (methods run: r²SCAN+rVV10) used 30 vCPU-minutes.", "A calculation may also rest on runs that weren't added for it."]}}